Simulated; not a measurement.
{"formula": "Na3Ag3Sb2", "space_group": "R-3m", "property": "band gap", "method": {"name": "HSE06, without phonons or spin–orbit coupling, but for the values that name the coupling", "program": "dft", "known_error": "In our tests on 80 compounds of Cu or Ag, HSE06 missed the measured gap by 0.35 eV on average, and was usually too narrow."}, "notes": ["HSE06's band edges were sought on its k-mesh, at points where the ground state's bands lie at or near their edges, and where its own levels pointed to a narrower gap. So a place that symmetry doesn't fix is usually taken from those bands, and is only rough.", "The change that spin–orbit coupling makes to the gap is from HSE06 made self-consistent with it.", "Coordinates of k are in the reciprocal axes of the conventional cell."], "values": {"band_gap_eV": 0.65, "gap_type": "indirect", "valence_top_at": "zone-boundary point k = (0, 0, 1.5)", "conduction_bottom_at": "Γ", "least_direct_gap_eV": 0.96, "least_direct_gap_at": "near k = (0, 0, 1)", "band_gap_with_spin_orbit_eV": 0.47, "least_direct_gap_with_spin_orbit_eV": 0.79}, "structure": {"cell": {"a": 5.659, "c": 21.894}, "sites": [["Na", "3a", 0, 0, 0], ["Na", "6c", 0, 0, 0.4133], ["Ag", "9d", 0.5, 0, 0.5], ["Sb", "6c", 0, 0, 0.2667]], "relaxed_in": "r²SCAN+rVV10", "starting_structure": "a calculated one, made by putting other elements into a structure from the Materials Project or the Crystallography Open Database and relaxing it with the learned potential PET-OMat"}, "ground_state": {"method": "r²SCAN+rVV10", "program": "dft", "energy_above_hull_meV_per_atom": 19, "band_gap_eV": 0.5, "band_gap_with_spin_orbit_eV": 0.35, "magnetic_order": "none"}, "run_times": {"this_property": ["HSE06 single point with band energies, 2 runs (8 atoms): 14 s (25 k-points, bands at 2 k-points) and 21 s (108 k-points, bands at 3 k-points) on 16 vCPUs.", "HSE06+SOC single point with band energies (8 atoms, 25 k-points, bands at 2 k-points): 2.3 min on 16 vCPUs (Intel Xeon).", "Together these used 46 vCPU-minutes."]}}